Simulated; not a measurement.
{"formula": "Cu2HfIn", "space_group": "Fm-3m", "property": "surface energy and work function", "of": {"face": "(1 1 1)", "terminations": ["Cu, with Hf at 0.92 Å beneath it as cut", "In, with Cu at 0.92 Å beneath it as cut"]}, "method": {"name": "r²SCAN on a slab", "program": "dft", "known_error": "In our r²SCAN tests, work functions were 0.2 eV too low on average and up to 0.7 (37 faces of 16 crystals), and five elements' mean surface energies within 21% of measurement; compounds' are untested."}, "notes": ["The surface stress is rough: in our test on one face of a metal, it went from 0.8 to 1.9 N/m with the mesh and the thickness.", "The cut breaks 22.9 Cu–In (2.75 Å), 17.2 Cu–Cu (3.17 Å), 17.2 Hf–In (3.17 Å) and 11.5 Cu–Hf (2.75 Å) bonds per nm², for the two new faces together.", "The slab's two sides differ, so its energy and stress are their means, and any pair of numbers is in the order of the terminations.", "The slab is bare and stoichiometric. A learned potential (PET-OMat) chose its cut and starting positions, from which r²SCAN relaxed it, with its middle held. A reconstruction may have been missed, and no other thickness was tried.", "The values leave out spin–orbit coupling."], "caution": "Some of these results are doubtful; see the notes after them.", "values": {"mean_surface_energy_J_per_m2": 1.69, "work_function_eV": [5.0, 4.4], "mean_tensile_surface_stress_averaged_over_directions_N_per_m": 2.7, "outer_atoms_move_out_from_slab_middle_A": [{"Cu": -0.16}, {"In": -0.13}]}, "structure": {"cell": {"a": 6.349}, "sites": [["Cu", "8c", 0.25, 0.25, 0.25], ["Hf", "4a", 0, 0, 0], ["In", "4b", 0.5, 0.5, 0.5]], "relaxed_in": "r²SCAN", "starting_structure": "a calculated one from the Materials Project", "slab": {"atoms": 16, "thickness_A": 14.7, "surface_cell": {"a": 4.49, "b": 4.49, "gamma": 120.0}}}, "ground_state": {"method": "r²SCAN", "program": "dft", "energy_above_hull_meV_per_atom": 0, "magnetic_order": "none"}, "notes_on_the_results": {"notes": ["Relaxing moves Cu atoms by up to 1.7 Å, so the values are of a face that has rearranged, and may no longer end as it was cut.", "Another cut of this face gives 1.66 J/m²."]}, "run_times": {"this_property": ["The learned potential PET-OMat, first guess at the structure, which DFT may not use (4 atoms): 7 s on 4 vCPUs (Intel Xeon).", "The learned potential PET-OMat, screening and relaxations of candidate slabs, 3 runs (at most 112 atoms): from 34 s (1 face) to 90 s (8 faces) on 16 vCPUs (AMD EPYC), summing to 2.9 min.", "r²SCAN relaxation in a fixed cell (28 atoms, 54 k-points, cell with vacuum, 4 steps): 2.2 min on 4 vCPUs (Intel Xeon Platinum 8488C).", "r²SCAN relaxation in a fixed cell, 4 runs (cell with vacuum): from 26 s (16 atoms, 81 k-points, 4 steps) to 80 s (40 atoms, 45 k-points, 5 steps) on 16 vCPUs (AMD EPYC), summing to 3.0 min.", "r²SCAN single point, 4 runs: from 33 s (4 atoms, 3,042 k-points) to 1.9 min (4 atoms, 3,549 k-points) on 4 vCPUs, summing to 5.4 min.", "r²SCAN single point, 6 runs: from 21 s (16 atoms, 169 k-points, cell with vacuum) to 70 s (40 atoms, 91 k-points, cell with vacuum) on 16 vCPUs (AMD EPYC), summing to 4.0 min.", "Together these used 3.2 vCPU-hours.", "These runs were for 5 cuts of its faces together."]}}